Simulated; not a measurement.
{"formula": "Mg3Al2Si3O12", "space_group": "Ia-3d", "property": "lattice thermal conductivity", "of": {"temperature_K": 300}, "method": {"name": "the phonons' Boltzmann equation with three-phonon, four-phonon and isotope scattering, and wave-like tunnelling between branches, on forces from r²SCAN", "program": "The DFT code, phono3py 4.13 and FourPhonon 1.3, with our own scripts for the force constants and the isotopes' scattering", "known_error": "In our test of r²SCAN near 300 K on 44 crystals that are bonded in three dimensions, it lay typically 13% above single crystals' measured values and 50% above polycrystals', and one in ten was off by a factor of 2. Our tests used an earlier version of our scripts."}, "notes": ["The conductivity is a mean over directions, for the perfect lattice as it is at 0 K, whether or not that survives to this temperature.", "The force constants were fitted to the forces in 18 randomly displaced supercells, with Born charges found by perturbation theory with r²SCAN.", "The strongest bonds set the cubic forces' share, which says little of a loosely held atom.", "The carriers' medians are weighted by the heat that each mode carries, and that of the free path needn't be the product of the other two. These medians follow whichever modes still carry the heat, so more scattering can raise them.", "Branches are counted from the lowest at each wavevector.", "The phonons' mesh has 125 wavevectors, and a listed mode's share of the heat is that of all its equivalent wavevectors together. The modes nearest Γ also stand for the longer waves that the mesh misses, so their shares, and those of the lowest frequencies, depend on the mesh.", "Tunnelling between branches is in the conductivity, and is left out of the shares of the heat and of the medians.", "The grains' walls are taken to scatter every phonon.", "Wavevectors q are in the reciprocal axes of the conventional cell.", "The remaining notes are on the crystal's structure and ground state.", "The gap in r²SCAN is typically 20 to 30% too narrow, by our tests."], "values": {"conductivity_W_per_m_K": 3.3, "isotopically_pure_conductivity_W_per_m_K": 3.3, "conductivity_in_100_nm_grains_W_per_m_K": 3.0, "frequency_below_which_heat_is_carried_in_100_nm_grains_cm-1": {"50%": 101, "90%": 473}, "percent_of_heat_by_the_lowest_three_branches_in_100_nm_grains": 52, "lattice_thermal_diffusivity_mm2_per_s": 1.1, "isochoric_heat_capacity_MJ_per_m3_K": 2.89, "heat_carriers": {"median_free_path_nm": 9.5, "median_speed_km_per_s": 4.2, "median_lifetime_ps": 2.2, "percent_of_heat_capacity_that_carries_half_the_heat": 0.54}, "frequency_below_which_heat_is_carried_cm-1": {"50%": 78, "90%": 451}, "percent_of_heat_by_frequency_cm-1": {"0 to 100": 54, "100 to 200": 15, "200 to 300": 10, "300 to 400": 7, "400 to 500": 6, "500 to 600": 4, "over 600": 3}, "percent_of_heat_by_branch": {"1": 19, "2": 20, "3": 20, "4": 0, "5": 0, "6": 0, "7 to 240": 41}, "modes_that_carry_the_most_heat": [{"branch": 3, "at": "q = (1/5, 1/5, 0)", "equivalent_wavevectors": 12, "frequency_cm-1": 74, "speed_km_per_s": 8.6, "lifetime_ps": 4.1, "percent_of_heat": 16.7}, {"branch": 2, "at": "q = (1/5, 1/5, 0)", "equivalent_wavevectors": 12, "frequency_cm-1": 43, "speed_km_per_s": 5.1, "lifetime_ps": 6.7, "percent_of_heat": 9.6}, {"branch": 1, "at": "q = (1/5, 1/5, 0)", "equivalent_wavevectors": 12, "frequency_cm-1": 42, "speed_km_per_s": 4.8, "lifetime_ps": 7.0, "percent_of_heat": 9.0}, {"branch": 2, "at": "q = (2/5, 1/5, 1/5)", "equivalent_wavevectors": 24, "frequency_cm-1": 72, "speed_km_per_s": 4.6, "lifetime_ps": 2.9, "percent_of_heat": 5.0}, {"branch": 1, "at": "q = (2/5, 1/5, 1/5)", "equivalent_wavevectors": 24, "frequency_cm-1": 70, "speed_km_per_s": 4.2, "lifetime_ps": 2.8, "percent_of_heat": 4.1}, {"branch": 3, "at": "q = (2/5, 0, 0)", "equivalent_wavevectors": 6, "frequency_cm-1": 101, "speed_km_per_s": 7.3, "lifetime_ps": 2.2, "percent_of_heat": 2.8}, {"branch": 1, "at": "q = (2/5, 0, 0)", "equivalent_wavevectors": 6, "frequency_cm-1": 59, "speed_km_per_s": 4.8, "lifetime_ps": 4.2, "percent_of_heat": 2.2}, {"branch": 2, "at": "q = (2/5, 0, 0)", "equivalent_wavevectors": 6, "frequency_cm-1": 59, "speed_km_per_s": 4.8, "lifetime_ps": 4.2, "percent_of_heat": 2.2}], "heat_capacity_weighted_anharmonic_linewidth_percent_of_frequency": 3.8, "cubic_forces_at_classical_thermal_displacements_percent_of_harmonic": 12, "four_phonon_percent_of_heat_carrying_phonons_scattering": 12, "tunnelling_percent_of_conductivity": 49}, "measured": ["The measured thermal conductivity of the lattice is about 4.4 W/(m K), at room temperature, by time-domain thermoreflectance, on a single crystal (Hung et al., 2024).", "Defects scatter too, so a real sample's value tends to lie below a perfect crystal's.", "Measured: thermal conductivity 3.18 W/(m K) (garnet (pyrope), polycrystal, 298 K)."], "structure": {"cell": {"a": 11.449}, "sites": [["Mg", "24c", 0.125, 0, 0.25], ["Al", "16a", 0, 0, 0], ["Si", "24d", 0.375, 0, 0.25], ["O", "96h", 0.033, 0.5506, 0.3467]], "relaxed_in": "r²SCAN", "starting_structure": "a measured one from the Crystallography Open Database"}, "ground_state": {"method": "r²SCAN", "program": "dft", "energy_above_hull_meV_per_atom": 17, "magnetic_order": "none"}, "notes_on_the_results": {"notes": ["The isotopes' scattering is by Tamura's formula, with each atom's density of modes from our own sum over 4,166 wavevectors, in place of phono3py's widths. The Boltzmann equation's time includes two further solutions that were made as checks.", "The conductivity may not be converged, since in the relaxation-time approximation it changes by 12% between a coarser mesh of phonons and this one.", "The conductivity would be 8% higher without four-phonon scattering, and 1% higher in the relaxation-time approximation.", "Our own correction for the longest sound waves, which phono3py's mesh samples poorly, gives 9% of the conductivity.", "Tunnelling isn't calculated again for the mean values without four-phonon scattering, with one isotope of each element and in grains, but is held at 1.6 W/(m K).", "By the fitted force constants, the lowest optical mode at Γ is 123 cm⁻¹, with 80% of its kinetic energy on Mg and 18% on O; and the lowest mode of the waves that double the cell, at N, is 89 cm⁻¹, moving the atoms mostly across the wavevector, with 46% of its kinetic energy on O, 25% on Mg, 18% on Si and 11% on Al.", "A separate calculation of its harmonic spectrum, by frozen waves, found no imaginary mode at its own wavevectors."]}, "run_times": {"this_property": ["Drawing of randomly displaced supercells: 10 s on 4 vCPUs (AMD EPYC).", "r²SCAN single point, 22 runs: from 31 s (320 atoms, 2 k-points) to 2.5 min (400 atoms, 4 k-points) on 16 vCPUs (AMD EPYC), summing to 27 min.", "r²SCAN DFPT permittivity and Born charges with their ground state (80 atoms, 3×3×3 k-mesh, further k-points of its own for the field's response): 39 s on 16 vCPUs (AMD EPYC).", "phono3py and FourPhonon, phonon Boltzmann transport with three-phonon scattering and randomly sampled four-phonon processes, after a fit of force constants to given forces (80 atoms, 125 three-phonon q-points): 14 min on 32 vCPUs (AMD EPYC).", "Together these used 15 vCPU-hours."]}}